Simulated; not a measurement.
{"formula": "ZrNiAl3", "space_group": "P2_1/m", "property": "optical response and colour of a metal", "method": {"name": "r²SCAN", "program": "dft", "known_error": "In our tests on 21 metals, its reflectance near 633 nm missed the measured one by 4 percentage points in the median, but by 19 to 28 in copper, TiN and AuAl₂, and in an earlier test by 38 in VN."}, "notes": ["The spectrum is that of independent particles, without local fields or spin–orbit coupling. The free electrons' damping isn't calculated, but taken as 0.1 eV. The transitions between bands are smeared by 0.1 eV, and their lifetimes, which would smooth peaks and dips, are left out.", "A reflectance is a flat surface's at normal incidence, and the colour is that of its mirror reflection in daylight. They and ε are means over polarisations. The film is free-standing and has that mean ε, and the sunlight is AM1.5G. The sphere is far smaller than the wavelength, and a value for a range is a mean over photon energy.", "The lowest plasmon is taken as the first energy at which ε₁ rises through zero with an ε₂ under 2, or under 5 if that zero is sharp. The strongest peak of energy loss can lie far higher. Over 8 eV ε₁ often grazes zero, so the plasmon can be many eV wide, and another zero could have counted. Its energy hasn't been tested against measurement."], "structure": {"cell": {"a": 6.456, "b": 3.928, "c": 6.435, "beta": 104.36}, "sites": [["Zr", "2e", 0.1726, 0.25, 0.1916], ["Ni", "2e", 0.7411, 0.25, 0.4486], ["Al", "2e", 0.0905, 0.25, 0.6688], ["Al", "2e", 0.4846, 0.25, 0.648], ["Al", "2e", 0.6568, 0.25, 0.0768]], "relaxed_in": "r²SCAN", "starting_structure": "a calculated one from the Alexandria database"}, "values": {"unscreened_plasma_energy_of_free_electrons_eV": 3.7, "least_unscreened_plasma_energy_over_polarisations_eV": 2.65, "polarisation_of_plasmon_and_onset": "in the direction in which the crystal conducts best", "lowest_plasmon_eV": 16.62, "interband_onset_eV": null, "reflectance_percent": {"450 nm": 50, "550 nm": 51, "633 nm": 52, "650 nm": 52}, "permittivity_at_633_nm": {"ε1": 3.5, "ε2": 22}, "interband_ε2": {"0.5 eV": 41, "0.75 eV": 32, "1 eV": 28, "1.25 eV": 26, "1.5 eV": 27, "2 eV": 21, "3 eV": 18, "5 eV": 11}, "colour_CIELAB": {"L*": 77, "a*": 0, "b*": 1, "C*": 1}, "sunlight_absorbed_by_an_opaque_piece_percent": 45, "daylight_through_a_10_nm_film_percent": 22, "width_of_hyperbolic_range_eV": 0.0, "absorption_of_a_small_sphere_in_water_um2_per_um3": {"400 to 700 nm": 12, "700 to 1350 nm": 5.2}, "mean_interband_ε2_from_800_to_2500_nm": 29}, "ground_state": {"method": "r²SCAN", "program": "dft", "energy_above_hull_meV_per_atom": 66, "magnetic_order": "none"}, "notes_on_the_results": {"notes": ["The free electrons' plasma energy is 3.70 eV (5.0 along b, 3.1 at 36° from c and 2.6 at 50° from a). The plasmon is given for light polarised in the direction in which the crystal conducts best. That polarisation's ε₁ first rises through zero at 1.43 eV, but with an ε₂ of 18 that is too damped to count as a plasmon. The lowest zero that is sharp, or has little loss, is the plasmon at 16.62 eV.", "For light polarised in the direction in which the crystal conducts best, the ε₂ of the transitions between bands is already over 1 at 0.3 eV, the lowest energy that is looked at, so no onset is given. A clear window, in which it stays under 1 just above the plasmon, is looked for only where the plasmon lies under 5 eV.", "At 633 nm, by axis, ε is 2.4 + 28i at 27° from a, 4.0 + 22i at 13° from c and 4.0 + 15i along b. Depending on the polarisation, the reflectance runs from 44 to 58%, a contrast of 14 points.", "The absorption of a small sphere of it in water has no strong, clear peak between 0.5 and 5 eV, but rises to 49 μm² per μm³ by 5 eV. The sphere's plasmon needs ε₁ near −3.5 and a small ε₂.", "From 2.23 eV to 3.63 eV, ε₁ is negative for one polarisation and positive for another, and that is the widest of several such stretches. But to count as hyperbolic it has to be larger in size than ε₂ in both, and no such range is 0.05 eV wide. Within that stretch it comes nearest at 3.38 eV, where ε is −2.0 + 15i at 47° from c and 2.3 + 18i along b.", "The remaining notes are on the crystal's structure and ground state.", "Another structure of this formula, one from Alexandria in space group Pnma, lies 22 meV per atom below the crystal."]}, "run_times": {"this_property": ["r²SCAN single point with independent-particle optics (10 atoms, 384 k-points, 192-point k-mesh for the optics, 108 bands, k·p interpolation between the k-points): 31 s on 16 vCPUs (Intel Xeon)."]}}